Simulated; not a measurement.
{"material": "Ca(111) on B-ended ZrB₂(0001) (aluminium diboride structure)", "family": "metal films on borides", "design": {"metal": "Ca(111)", "substrate": "ZrB2(0001):B"}, "interface": "Ca(111) on B-ended ZrB₂(0001) (aluminium diboride structure)", "metal_structure": "fcc", "model": "A clean film on a clean face, at 0 K. It is strained to a common cell with at least six of its atoms to a layer, and never to a smaller one or a multiple of that, even where the two lattices match, so it usually meets the face at many different sites. The work of adhesion is the work to part them, or twice the metal's surface energy if that is less. The contact angle follows from it by the Young–Dupré equation.", "method": "r²SCAN+rVV10 with PAW at 450 eV, in the DFT code. The learned potential PET-MAD searched for the face's reconstruction and the film's placing, and DFT relaxed the lowest that it found, with the ceramic's lower half held and the film's outer layers rigid. There is no dipole correction. Each material's crystal and surface energy, and an insulator's band edges, were calculated once beforehand, and aren't among this design's timed runs.", "check_against_measurements": {"summary": "The work of adhesion was compared with published wetting, mostly read at second hand (Samsonov 1973, Passerone 2006 and 2007, and others). Nearly all is of liquid drops, whose works were divided by 0.78, the median ratio of the liquids' measured tensions to the calculated surface energies. On 18 pairs, changes were 1.21 J/m² off, against 1.36 for predicting none. All 18 were calculated to wet fully, though 13 were measured at over 90°, perhaps on oxidised faces. Each value is then twice the metal's surface energy, whatever the substrate. With one disputed pair, Cu on TiB₂, the method is no better than predicting no change. The height is unchecked. Those pairs are all on TiB₂, ZrB₂ and HfB₂, so the other borides are unchecked, as are films of Sb, Bi and compounds.", "properties": {"work of adhesion": {"bar": "missed, with an error in a change of 1.21 J/m² where at most 0.45 was allowed, and 55% of signs right where 80% were needed", "least_change_taken_as_resolved": "1.3 J/m²"}}}, "caution": "Some of these results are doubtful; see the notes after them.", "work_of_adhesion_J_per_m2": 1.12, "work_to_part_J_per_m2": 3.83, "work_to_part_before_sides_relax_J_per_m2": 4.43, "work_to_part_by_PET_MAD_J_per_m2": 3.03, "given_back_as_sides_relax_J_per_m2": {"film": 0.49, "ceramic": 0.1}, "contact_angle_degrees": 0, "metal_surface_energy_J_per_m2": 0.56, "ceramic_surface_energy_mean_of_both_faces_J_per_m2": 4.35, "first_layer_above_highest_ceramic_atom_angstrom": 2.02, "first_layer_to_nearest_ceramic_atom": {"Ca–B": {"least_angstrom": 2.5, "mean_angstrom": 2.55, "film_atoms": 8, "film_atoms_near_the_least": 8, "near_means_within_angstrom": 0.35}, "Ca–Zr": {"least_angstrom": 3.75, "mean_angstrom": 3.83, "film_atoms": 8, "film_atoms_near_the_least": 8, "near_means_within_angstrom": 0.35}}, "in_the_top_angstrom_of_a_cell_of_the_bare_face": "2 B", "area_angstrom2": 104.0, "film_principal_strains": [0.0476, -0.0688], "angle_as_laid_between_film_shortest_in_plane_bond_and_face_shortest_repeat_degrees": 27.0, "k_mesh": [4, 2, 1], "structure_relaxed_by_PET_MAD": {"cell_angstrom": [[-3.164, 5.48, 0.0], [-14.238, -8.22, 0.0], [0.0, 0.0, 31.618]], "elements": ["B", "B", "B", "B", "B", "B", "B", "B", "B", "B", "B", "B", "B", "B", "B", "B", "B", "B", "B", "B", "B", "B", "B", "B", "Zr", "Zr", "Zr", "Zr", "Zr", "Zr", "Zr", "Zr", "Zr", "Zr", "Zr", "Zr", "B", "B", "B", "B", "B", "B", "B", "B", "B", "B", "B", "B", "B", "B", "B", "B", "B", "B", "B", "B", "B", "B", "B", "B", "Zr", "Zr", "Zr", "Zr", "Zr", "Zr", "Zr", "Zr", "Zr", "Zr", "Zr", "Zr", "B", "B", "B", "B", "B", "B", "B", "B", "B", "B", "B", "B", "B", "B", "B", "B", "B", "B", "B", "B", "B", "B", "B", "B", "Zr", "Zr", "Zr", "Zr", "Zr", "Zr", "Zr", "Zr", "Zr", "Zr", "Zr", "Zr", "Ca", "Ca", "Ca", "Ca", "Ca", "Ca", "Ca", "Ca", "Ca", "Ca", "Ca", "Ca", "Ca", "Ca", "Ca", "Ca", "Ca", "Ca", "Ca", "Ca", "Ca", "Ca", "Ca", "Ca", "Ca", "Ca", "Ca", "Ca", "Ca", "Ca", "Ca", "Ca"], "positions_angstrom": [[-14.25, -4.566, 14.297], [-15.846, -1.818, 14.334], [-11.049, -4.542, 14.294], [-9.473, -1.829, 14.252], [-12.662, -1.799, 14.271], [-11.065, 0.889, 14.167], [-6.33, -1.853, 14.327], [-4.731, 0.887, 14.262], [-7.917, 0.911, 14.281], [-6.293, 3.657, 14.266], [-1.6, 0.928, 14.184], [-3.16, 3.663, 14.256], [-12.645, -3.624, 14.334], [-14.226, -0.899, 14.296], [-9.496, -3.647, 14.253], [-7.925, -0.938, 14.265], [-11.072, -0.886, 14.183], [-9.47, 1.805, 14.263], [-4.735, -0.904, 14.282], [-3.142, 1.81, 14.168], [-6.299, 1.82, 14.325], [-4.748, 4.552, 14.252], [-14.254, -6.37, 14.274], [-15.848, -3.657, 14.293], [-14.244, -2.73, 12.541], [-12.658, -5.468, 12.542], [-11.08, -2.734, 12.524], [-9.479, -0.005, 12.504], [-12.665, 0.006, 12.51], [-7.901, -2.746, 12.517], [-6.325, -0.009, 12.531], [-4.741, 2.731, 12.518], [-7.899, 2.735, 12.53], [-3.161, -0.01, 12.505], [-1.58, 2.753, 12.51], [-3.163, 5.49, 12.522], [-14.234, -4.56, 10.739], [-12.655, -7.3, 10.74], [-11.078, -4.562, 10.736], [-9.49, -1.829, 10.732], [-12.658, -1.826, 10.736], [-7.908, -4.566, 10.728], [-6.323, -1.829, 10.736], [-4.746, 0.911, 10.734], [-7.903, 0.913, 10.734], [-3.162, -1.832, 10.732], [-1.579, 0.916, 10.73], [-3.164, 3.656, 10.732], [-12.659, -3.65, 10.74], [-11.079, -6.392, 10.739], [-9.492, -3.652, 10.733], [-7.904, -0.917, 10.731], [-11.074, -0.914, 10.731], [-6.323, -3.654, 10.733], [-4.746, -0.919, 10.735], [-3.162, 1.826, 10.729], [-6.326, 1.822, 10.736], [-1.578, -0.915, 10.732], [-14.235, -6.39, 10.737], [-15.818, -3.647, 10.736], [-14.238, -2.74, 8.962], [-12.656, -5.48, 8.962], [-11.074, -2.74, 8.962], [-9.492, 0.0, 8.962], [-9.492, -5.48, 8.962], [-7.91, -2.74, 8.962], [-6.328, 0.0, 8.962], [-4.746, 2.74, 8.962], [-4.746, -2.74, 8.962], [-3.164, 0.0, 8.962], [-1.582, 2.74, 8.962], [0.0, 0.0, 8.962], [-14.237, -4.566, 7.189], [-12.655, -7.306, 7.189], [-11.074, -4.566, 7.189], [-9.492, -1.826, 7.189], [-12.655, -1.826, 7.189], [-7.91, -4.566, 7.189], [-6.328, -1.826, 7.189], [-4.746, 0.914, 7.189], [-7.91, 0.914, 7.189], [-3.164, -1.826, 7.189], [-1.582, 0.914, 7.189], [-3.164, 3.654, 7.189], [-12.656, -3.654, 7.189], [-11.074, -6.394, 7.189], [-9.493, -3.654, 7.189], [-7.911, -0.914, 7.189], [-11.074, -0.914, 7.189], [-6.329, -3.654, 7.189], [-4.747, -0.914, 7.189], [-3.165, 1.826, 7.189], [-6.329, 1.826, 7.189], [-1.583, -0.914, 7.189], [-14.238, -6.394, 7.189], [-15.82, -3.654, 7.189], [-14.238, -2.74, 5.5], [-12.656, -5.48, 5.5], [-11.074, -2.74, 5.5], [-9.492, -0.0, 5.5], [-9.492, -5.48, 5.5], [-7.91, -2.74, 5.5], [-6.328, 0.0, 5.5], [-4.746, 2.74, 5.5], [-4.746, -2.74, 5.5], [-3.164, 0.0, 5.5], [-1.582, 2.74, 5.5], [-0.0, 0.0, 5.5], [-7.407, 7.91, 16.302], [-3.626, 5.694, 16.302], [-9.761, 5.416, 16.283], [-7.716, 2.939, 16.279], [-14.195, 3.252, 16.302], [-11.057, 2.14, 16.306], [-17.535, 2.65, 16.286], [-15.671, 0.07, 16.283], [-5.481, 4.645, 19.658], [-5.182, 8.46, 19.542], [-9.037, 2.587, 19.794], [-8.807, 6.376, 19.793], [-12.645, 0.496, 19.543], [-12.358, 4.323, 19.661], [-16.144, -1.535, 19.825], [-15.917, 2.248, 19.825], [-6.784, 6.949, 22.915], [-3.422, 5.236, 22.915], [-10.344, 4.894, 22.915], [-6.982, 3.181, 22.915], [-13.903, 2.839, 22.915], [-10.541, 1.126, 22.915], [-17.462, 0.784, 22.915], [-14.101, -0.929, 22.915], [-7.839, 8.775, 26.118], [-4.477, 7.063, 26.118], [-11.398, 6.72, 26.118], [-8.036, 5.008, 26.118], [-14.958, 4.665, 26.118], [-11.596, 2.953, 26.118], [-18.517, 2.61, 26.118], [-15.155, 0.898, 26.118]]}, "structure_relaxed_by_DFT": {"cell_angstrom": [[-3.164, 5.48, 0.0], [-14.238, -8.22, 0.0], [0.0, 0.0, 31.618]], "elements": ["B", "B", "B", "B", "B", "B", "B", "B", "B", "B", "B", "B", "B", "B", "B", "B", "B", "B", "B", "B", "B", "B", "B", "B", "Zr", "Zr", "Zr", "Zr", "Zr", "Zr", "Zr", "Zr", "Zr", "Zr", "Zr", "Zr", "B", "B", "B", "B", "B", "B", "B", "B", "B", "B", "B", "B", "B", "B", "B", "B", "B", "B", "B", "B", "B", "B", "B", "B", "Zr", "Zr", "Zr", "Zr", "Zr", "Zr", "Zr", "Zr", "Zr", "Zr", "Zr", "Zr", "B", "B", "B", "B", "B", "B", "B", "B", "B", "B", "B", "B", "B", "B", "B", "B", "B", "B", "B", "B", "B", "B", "B", "B", "Zr", "Zr", "Zr", "Zr", "Zr", "Zr", "Zr", "Zr", "Zr", "Zr", "Zr", "Zr", "Ca", "Ca", "Ca", "Ca", "Ca", "Ca", "Ca", "Ca", "Ca", "Ca", "Ca", "Ca", "Ca", "Ca", "Ca", "Ca", "Ca", "Ca", "Ca", "Ca", "Ca", "Ca", "Ca", "Ca", "Ca", "Ca", "Ca", "Ca", "Ca", "Ca", "Ca", "Ca"], "positions_angstrom": [[-14.25, -4.574, 14.261], [-15.85, -1.823, 14.299], [-11.054, -4.54, 14.248], [-9.478, -1.83, 14.231], [-12.669, -1.802, 14.255], [-11.072, 0.888, 14.152], [-6.338, -1.851, 14.292], [-4.742, 0.89, 14.242], [-7.923, 0.916, 14.246], [-6.297, 3.657, 14.225], [-1.606, 0.928, 14.171], [-3.165, 3.661, 14.236], [-12.644, -3.626, 14.298], [-14.227, -0.906, 14.261], [-9.499, -3.65, 14.236], [-7.93, -0.939, 14.227], [-11.076, -0.886, 14.171], [-9.474, 1.81, 14.242], [-4.743, -0.902, 14.245], [-3.144, 1.811, 14.151], [-6.303, 1.822, 14.291], [-4.752, 4.552, 14.231], [-14.253, -6.371, 14.255], [-15.854, -3.659, 14.249], [-14.245, -2.736, 12.532], [-12.657, -5.472, 12.532], [-11.079, -2.735, 12.512], [-9.485, -0.005, 12.499], [-12.664, 0.004, 12.501], [-7.905, -2.745, 12.506], [-6.33, -0.007, 12.525], [-4.745, 2.733, 12.506], [-7.905, 2.738, 12.525], [-3.165, -0.009, 12.498], [-1.583, 2.749, 12.501], [-3.166, 5.486, 12.512], [-14.238, -4.563, 10.736], [-12.656, -7.304, 10.743], [-11.079, -4.567, 10.735], [-9.491, -1.827, 10.737], [-12.662, -1.826, 10.74], [-7.91, -4.568, 10.73], [-6.326, -1.828, 10.74], [-4.748, 0.908, 10.737], [-7.907, 0.911, 10.733], [-3.166, -1.83, 10.731], [-1.582, 0.915, 10.733], [-3.163, 3.655, 10.738], [-12.66, -3.652, 10.743], [-11.078, -6.392, 10.736], [-9.494, -3.654, 10.738], [-7.906, -0.913, 10.732], [-11.076, -0.913, 10.733], [-6.324, -3.654, 10.737], [-4.746, -0.917, 10.733], [-3.164, 1.825, 10.73], [-6.329, 1.824, 10.74], [-1.583, -0.914, 10.737], [-14.236, -6.388, 10.74], [-15.818, -3.649, 10.735], [-14.238, -2.74, 8.962], [-12.656, -5.48, 8.962], [-11.074, -2.74, 8.962], [-9.492, 0.0, 8.962], [-9.492, -5.48, 8.962], [-7.91, -2.74, 8.962], [-6.328, 0.0, 8.962], [-4.746, 2.74, 8.962], [-4.746, -2.74, 8.962], [-3.164, 0.0, 8.962], [-1.582, 2.74, 8.962], [0.0, 0.0, 8.962], [-14.237, -4.566, 7.189], [-12.655, -7.306, 7.189], [-11.074, -4.566, 7.189], [-9.492, -1.826, 7.189], [-12.655, -1.826, 7.189], [-7.91, -4.566, 7.189], [-6.328, -1.826, 7.189], [-4.746, 0.914, 7.189], [-7.91, 0.914, 7.189], [-3.164, -1.826, 7.189], [-1.582, 0.914, 7.189], [-3.164, 3.654, 7.189], [-12.656, -3.654, 7.189], [-11.074, -6.394, 7.189], [-9.493, -3.654, 7.189], [-7.911, -0.914, 7.189], [-11.074, -0.914, 7.189], [-6.329, -3.654, 7.189], [-4.747, -0.914, 7.189], [-3.165, 1.826, 7.189], [-6.329, 1.826, 7.189], [-1.583, -0.914, 7.189], [-14.238, -6.394, 7.189], [-15.82, -3.654, 7.189], [-14.238, -2.74, 5.5], [-12.656, -5.48, 5.5], [-11.074, -2.74, 5.5], [-9.492, 0.0, 5.5], [-9.492, -5.48, 5.5], [-7.91, -2.74, 5.5], [-6.328, 0.0, 5.5], [-4.746, 2.74, 5.5], [-4.746, -2.74, 5.5], [-3.164, 0.0, 5.5], [-1.582, 2.74, 5.5], [-0.0, 0.0, 5.5], [-7.331, 7.85, 16.358], [-3.668, 5.727, 16.334], [-9.837, 5.396, 16.29], [-7.661, 3.0, 16.291], [-14.2, 3.304, 16.335], [-11.041, 2.06, 16.356], [-17.578, 2.58, 16.279], [-15.593, 0.073, 16.279], [-5.519, 4.65, 19.604], [-5.201, 8.479, 19.557], [-9.056, 2.63, 19.757], [-8.827, 6.416, 19.757], [-12.655, 0.522, 19.557], [-12.346, 4.364, 19.605], [-16.145, -1.517, 19.766], [-15.928, 2.262, 19.767], [-6.776, 6.936, 22.896], [-3.414, 5.224, 22.896], [-10.336, 4.881, 22.896], [-6.974, 3.168, 22.896], [-13.895, 2.826, 22.896], [-10.533, 1.114, 22.896], [-17.454, 0.771, 22.896], [-14.093, -0.942, 22.896], [-7.831, 8.763, 26.099], [-4.469, 7.05, 26.099], [-11.39, 6.708, 26.099], [-8.028, 4.995, 26.099], [-14.95, 4.653, 26.099], [-11.588, 2.94, 26.099], [-18.509, 2.598, 26.099], [-15.147, 0.885, 26.099]]}, "work_of_adhesion_is_capped": "The calculated work to part is larger than the metal's own work of cohesion, so the work of adhesion is the latter. The work to part is the interface's, and a margin of under about 0.1 J/m² doesn't settle which would break first.", "notes_on_the_results": {"warnings": ["The first layer's atoms have moved sideways against one another by 0.8 Å in rms, so that layer has turned or rearranged under the rest of the film, and the results are for that structure. In PET-MAD this placing takes 3.03 J/m² to part, against a median of 2.98 for all 16."]}, "run_times": ["search of a film's placings with PET-MAD (140 atoms): 131 s on 16 vCPUs (AMD EPYC).", "r²SCAN+rVV10 relaxation of a slab, 5 runs (32 to 140 atoms): 32 to 521 s each on 16 vCPUs (AMD EPYC, Intel Xeon)."]}